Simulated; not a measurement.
{"property": "capture of carriers at a defect's level", "host": "4H-SiC", "formula": "SiC", "space_group": "P6_3mc", "defect": "N on a site of C next to P on a site of Si", "symbol": "N_C–P_Si", "level": "(+2/+1)", "lies_on": "the hexagonal site of C and the quasi-cubic site of Si", "series": ["Capture at the levels of N_C–P_Si in 4H-SiC", "Capture at the (+2/+1) level of N_C in 4H-SiC, alone and with a neighbouring defect", "Capture at the (+2/+1) level of P_Si in 4H-SiC, alone and with a neighbouring defect"], "method": "Every value is calculated by DFT, and not measured, in our plane-wave PAW DFT code. Each is under its method's name: the screened hybrid HSE06; DD-r²SCAN, which is r²SCAN with a share of 1/ε∞ = 0.151 of unscreened exact exchange; the middle-range hybrid HISS; or plain r²SCAN, whose gap is too narrow. The cell has 160 sites, on r²SCAN's lattice, with a shifted 2×2×2 k-mesh and smooth cutoffs centred on 480 eV (HSE06 and HISS) and 510 eV (DD-r²SCAN and r²SCAN). Each charge's start came from a search of many sites, shapes and spins in r²SCAN and HSE06, on an earlier build. HSE06 relaxed those starts. To find two states that a downhill path joins, one charge's structure is then given the other charge and relaxed. Each method relaxed both states at those spins, and followed each along the line through the minima, with closed shells kept unpolarised. Lower electronic states were searched for at both minima's structures, and not at the other points. The points take a looser SCF tolerance than the default, which moved a test's energy by under 0.2 meV. Where the carrier leaves its orbital on the defect, the difference of the two curves is extended as a straight line. Levels have Kumagai and Oba's correction (Phys. Rev. B 89, 195205), and count from that method's own band edges. The ions beyond the cell are added, as a second vibration that a point charge displaces, to the relaxation energies, Huang–Rhys factors, light, barriers and cross-sections. Cross-sections follow Alkauskas, Yan and Van de Walle (Phys. Rev. B 90, 075202), on each method's anharmonic curves. All take HSE06's electron–phonon coupling with the bands within 26 meV of the edge, uncorrected for the cell's charge, and a point charge's Sommerfeld factor at HSE06's harmonic mean mass. That analysis is by our own code. There is no spin–orbit coupling, dispersion term, vibrational entropy or narrowing of the gap by vibrations.", "lab_check": {"result": "This kind missed most of the marks that were set before it was compared with measurements. Only its levels passed. The figures are HSE06's, mostly for Si, Ge and GaN, and no gate oxide or silicon nitride was checked.", "levels": "Passed in HSE06 and DD-r²SCAN, and missed in the other two. 55 of 57 were found, and missed by 0.13 eV on average (10% of the gap), and by up to 0.67. DD-r²SCAN's missed by 0.13, HISS's by 0.18 and r²SCAN's by 0.28. Differences within a host missed by 0.14 eV, which is 90% of their mean size, though those over 0.2 eV had the right sign in 93% of pairs. The only three in oxides (Ga₂O₃ and ZnO) were all about 0.4 eV too shallow (34 to 71% of their depth). HSE06's gaps of GaN and AlN are 8% too narrow, and the other hybrids' 5 to 16% too wide. Oxides' gaps may be further off.", "relaxation_energies": "Missed. 20 were too large by 0.17 eV on average (53% of the measured mean), as an offset and not a factor, and the other hybrids' were larger still. In GaN about 0.07 eV of that comes from how the measured ones are defined. Changes within a host were good to 28%, and those over 0.1 eV had the right sign in 96% of pairs. Ten phonon energies were 37% too low, largely as they leave out the ions beyond the cell.", "light": "Missed. All 16 energies were too low, by 0.45 eV on average (17%; DD-r²SCAN's missed by 12% and HISS's by 11%) and by up to 1.3 in ZnO, though changes over 0.2 eV within a host all had the right sign. Ten widths in GaN were within 11% on average, but their order was unreliable.", "cross_sections": "Missed badly. 30 of 44 got a value. The 16 that release under three times their relaxation energy were off by a median factor of 10, and by up to 10⁵. The other 14 were off by a median factor of about 6,000, and by up to 10¹⁰ or more, nearly all too low, as were all 7 at attractive centres.", "barriers": "Missed. The cross-sections' own had a value for only 11, which missed by 0.02 eV on average, or as much as their size. Of the 16 classical barriers on the curves, 8 were under 0.1 eV, and the rest were 0.12 to 2.3 eV. So a high barrier or a small cross-section here doesn't show that the real capture is slow."}, "known_error": "A random sample, of 69 levels of 25 defects, was repeated in HSE06 in a cell about twice as large, at one k-point. In gaps over 2 eV the levels moved by 0.3% of the gap on average, the relaxation energies by 1.5% of their mean and the barriers by 5% of theirs. In narrower gaps those were 1.3%, 7% and 27%, the last mostly in a few cases. Cross-sections typically moved under twofold, but at worst by over 10⁵ (in Ge). By the later, fuller set of those repeats, about one in nine distances between the minima, and one in seven Huang–Rhys factors, moved by 10% or more. Searching 26 crossings in all coordinates changed their barriers by about 20% of their mean, and lowered 5 by over 0.1 eV. In a small cell, VASP's HSE06 repeated 172 sums of the two relaxation energies to 0.3% of their mean in the wider gaps, and to 0.5% in the narrower. In one more it ended in another electronic state, and was 55% higher. A barrier that rests on an extended curve is rough. Searching 61 defects again, with three times the random moves, found a lower state at 7 of their 183 stable charges (4%).", "definitions": "Q is the mass-weighted distance along the straight line from the higher charge's minimum (x = 0) to the lower's (x = 1). A charge's relaxation energy is its energy at the other's structure above its own minimum. Its phonon energy is from the cell's curvature along Q about that minimum, and its Huang–Rhys factor counts the phonons in its relaxation. A barrier on the curves is the least classical energy at which the two states meet, with the carrier at its band's edge. Tunnelling or a crossing off the line can make a real activation energy far lower, and a repulsive centre's field adds to it. Marcus's is (released − λ)²/4λ, for the mean relaxation energy λ, where the two are within twofold. A capture is inverted if it releases more than the final charge's relaxation energy. Light's energies are vertical ones, between the level and that band's edge. They're given where they lie in the gap and both charges keep the carrier on the defect, and don't show that it glows. A width is at half height, for a Gaussian. It takes one vibration along the line for all those in the cell, and so is narrower than they would give wherever soft and stiff ones both take part. A cross-section is for direct capture by many phonons alone, into one final structure, and is the coefficient over √(3kT/m), with the density-of-states mass. It leaves out capture through excited or hydrogen-like states, other vibrations, Auger capture and light, so a real one can be far larger. The carrier is taken to be in its band, though many oxides trap holes by themselves. A host's atom between the sites, with an empty site beside it, has sometimes just swung aside by about 1 Å, with its bonds whole. A small v is a vacancy.", "notes_with_values_in_HSE06_unless_they_name_another_method": ["Some of these results are doubtful; see the notes after them."], "band_gap_eV": {"HSE06": 3.14, "DD-r²SCAN": 3.5, "HISS": 3.68, "r²SCAN": 2.61}, "level_above_valence_band_eV": {"HSE06": 2.07, "DD-r²SCAN": 2.11, "HISS": 2.36, "r²SCAN": 1.58}, "distance_between_the_minima_u½Å": {"HSE06": 2.33, "DD-r²SCAN": 2.36, "HISS": 2.49, "r²SCAN": 2.27}, "longest_move_of_an_atom_Å": {"HSE06": 0.4, "DD-r²SCAN": 0.41, "HISS": 0.43, "r²SCAN": 0.39}, "part_of_each_relaxation_energy_from_ions_beyond_the_cell_eV": 0.09, "states": [{"charge": 2, "net_spin_μB": 0, "structure_in_HSE06": "One N lies on a 4-fold site of C, with 1 P at 1.83 Å and 3 Si at 1.96 to 1.97 Å. One P lies on a 4-fold site of Si, with 3 C at 1.79 to 1.80 Å and 1 N at 1.83 Å. Those two atoms are 1.83 Å apart.", "relaxation_energy_eV": {"HSE06": 1.25, "DD-r²SCAN": 1.24, "HISS": 1.45, "r²SCAN": 1.09}, "phonon_energy_meV": {"HSE06": 63, "DD-r²SCAN": 61, "HISS": 65, "r²SCAN": 59}, "Huang_Rhys_factor": {"HSE06": 19.0, "DD-r²SCAN": 20.0, "HISS": 22.0, "r²SCAN": 18.0}}, {"charge": 1, "net_spin_μB": 1, "structure_in_HSE06": "One N lies 0.32 Å from a 4-fold site of C, with 3 Si at 1.80 Å. One P lies on a 4-fold site of Si, with 3 C at 1.80 Å. Those two atoms are 2.44 Å apart.", "relaxation_is_a_rough_one_from_an_extended_curve_in": "HSE06, DD-r²SCAN, HISS and r²SCAN", "relaxation_energy_eV": {"HSE06": 1.11, "DD-r²SCAN": 1.1, "HISS": 1.43, "r²SCAN": 1.06}, "phonon_energy_meV": {"HSE06": 44, "DD-r²SCAN": 45, "HISS": 46, "r²SCAN": 44}, "Huang_Rhys_factor": {"HSE06": 24.0, "DD-r²SCAN": 23.0, "HISS": 30.0, "r²SCAN": 23.0}}], "electron_capture": {"reaction": "N_C–P_Si(+2) + e⁻ → N_C–P_Si(+1)", "centre": "attractive", "energy_released_eV": {"HSE06": 1.07, "DD-r²SCAN": 1.4, "HISS": 1.32, "r²SCAN": 1.03}, "barrier_rests_on_an_extended_curve_in": "HSE06, DD-r²SCAN, HISS and r²SCAN", "barrier_on_the_curves_eV": {"HSE06": 0.0, "DD-r²SCAN": 0.05, "HISS": 0.0, "r²SCAN": 0.0}, "Marcus's_barrier_eV": {"HSE06": 0.0, "DD-r²SCAN": 0.01, "HISS": 0.0, "r²SCAN": 0.0}, "absorbed_light_that_frees_the_carrier_eV": {"HSE06": 2.32, "DD-r²SCAN": 2.63, "HISS": 2.77, "r²SCAN": 2.12}, "doubts_on_the_cross_section": "A value over 1.2e-13 cm² passes what s-wave scattering allows at 300 K, so it only shows that the capture is very fast.", "direct_multiphonon_cross_section_at_300_K_cm²": {"HSE06": 3.7e-13, "DD-r²SCAN": 1.5e-13, "HISS": 3.5e-13, "r²SCAN": 3.6e-13}, "its_range_among_the_hybrids_in_decades": 0.4, "in_HSE06": {"coupling_eV_per_u½Å": 0.051, "coupling_taken_at": "N_C–P_Si(+1)", "Sommerfeld_factor_at_300_K": 19.0, "coefficient_at_300_K_cm³_per_s": 7.2e-06, "cross_section_cm²": {"150 K": 7.8e-13, "450 K": 2.2e-13}, "its_activation_energy_near_300_K_eV": -0.03}}, "hole_capture": {"reaction": "N_C–P_Si(+1) + h⁺ → N_C–P_Si(+2)", "centre": "repulsive", "energy_released_eV": {"HSE06": 2.07, "DD-r²SCAN": 2.11, "HISS": 2.36, "r²SCAN": 1.58}, "Marcus's_barrier_eV": {"HSE06": 0.17, "DD-r²SCAN": 0.19, "HISS": 0.15, "r²SCAN": 0.06}, "emitted_light_eV": {"HSE06": 0.82, "DD-r²SCAN": 0.87, "HISS": 0.91, "r²SCAN": 0.49}, "its_width_at_0_K_eV": {"HSE06": 0.46, "DD-r²SCAN": 0.46, "HISS": 0.48}, "direct_multiphonon_cross_section_at_300_K_cm²": {"HSE06": 4.5e-20, "DD-r²SCAN": 2.2e-20, "HISS": 1.8e-20, "r²SCAN": 9.3e-19}, "its_range_among_the_hybrids_in_decades": 0.4, "in_HSE06": {"coupling_eV_per_u½Å": 0.076, "coupling_taken_at": "N_C–P_Si(+1)", "Sommerfeld_factor_at_300_K": 0.0028, "coefficient_at_300_K_cm³_per_s": 4.1e-13, "cross_section_cm²": {"150 K": 3.1e-21, "450 K": 2.6e-19}, "its_activation_energy_near_300_K_eV": 0.11}}, "agreement_between_methods": {"the_level_lies": {"in the gap's upper half": "HSE06, DD-r²SCAN, HISS and r²SCAN"}, "the_lower_barrier_on_the_curves_is": {"the electron's": "HSE06, DD-r²SCAN, HISS and r²SCAN"}, "the_electron's_capture_is": {"not inverted": "HSE06, HISS and r²SCAN", "inverted": "DD-r²SCAN"}, "the_hole's_capture_is": {"inverted": "HSE06, DD-r²SCAN, HISS and r²SCAN"}, "range_of_λ_among_the_hybrids_as_percent_of_its_mean": 22}, "atoms_in_HSE06": {"orbital_that_takes_the_carrier": "By Löwdin's projections at x = 0.5 and one k-point, which can make like atoms differ, it has 40% on P1 (mostly p) and 18% on N1 (mostly p), and 4% on the half of the atoms that is furthest from the defect.", "bonds_and_near_distances_that_change_most_Å_from_+2_to_+1": ["N1–P1 1.826 → 2.443", "Si3–N1 1.965 → 1.798", "Si2–N1 1.958 → 1.799", "Si1–N1 1.955 → 1.799", "Si4–C2 1.947 → 1.898", "Si5–C3 1.946 → 1.898"], "columns": "atom | place at x = 0, in Å from the defect's middle | move to x = 1, in Å | moments at x = 0 and 1, in μB | Bader charges likewise", "nearest_atoms": ["N1 | -0.75 0.43 -0.30 | -0.33 0.19 -0.14 | 0.00 0.17 | -2.22 -2.24", "P1 | 0.75 -0.43 0.30 | 0.18 -0.10 0.08 | 0.00 0.40 | 2.67 1.93", "C1 | 2.19 0.44 -0.31 | 0.09 -0.01 0.01 | 0.00 0.04 | -2.59 -2.59", "C2 | 0.71 -2.12 -0.31 | 0.05 -0.07 0.01 | 0.00 0.04 | -2.59 -2.60", "C3 | 0.71 -0.41 2.10 | 0.06 -0.03 0.07 | 0.00 0.04 | -2.59 -2.61", "Si1 | -2.38 -0.45 0.31 | -0.01 0.07 -0.05 | 0.00 0.01 | 2.88 2.93", "Si2 | -0.80 2.29 0.31 | -0.06 -0.03 -0.05 | 0.00 0.01 | 2.88 2.93", "Si3 | -0.80 0.46 -2.27 | -0.07 0.04 0.04 | 0.00 0.02 | 2.88 2.93", "Si4 | 2.29 -3.08 0.31 | 0.02 -0.02 0.01 | 0.00 0.03 | 2.85 2.87", "Si5 | 2.28 -1.32 2.81 | 0.03 -0.02 0.03 | 0.00 0.03 | 2.84 2.86"]}, "curves_in_HSE06": {"columns": "x | Q in u½Å | the cell's energy in eV above its own minimum, of N_C–P_Si(+2) | of N_C–P_Si(+1). Brackets mark a point that the curve leaves out, as one charge's electrons are changing their state there or before it, and a dash one that wasn't obtained.", "points": ["-0.69 | -1.60 | 2.682 | –", "-0.56 | -1.30 | 1.467 | –", "-0.41 | -0.95 | 0.641 | –", "-0.29 | -0.67 | 0.272 | (1.017)", "0.00 | 0.00 | 0.000 | (0.683)", "0.25 | 0.58 | 0.119 | (0.521)", "0.50 | 1.16 | 0.391 | 0.282", "0.75 | 1.75 | 0.747 | 0.076", "1.00 | 2.33 | 1.163 | 0.000", "1.34 | 3.12 | 1.830 | 0.147", "1.69 | 3.94 | 2.647 | 0.594", "2.07 | 4.81 | 3.702 | 1.391", "2.47 | 5.76 | 5.059 | 2.585"]}, "repeats": {"HSE06_in_96_sites_at_one_k_point": {"note": "A relaxation energy is a rough one, from an extended curve.", "level_above_valence_band_eV": 2.03, "distance_u½Å": 2.25, "relaxation_energies_eV": [1.22, 1.02], "barriers_eV": {"electron": "0.0 to 0.1, by where the extension begins", "hole": 0.31}}}, "host_crystal": {"primitive_cell_Å": ["3.0779 0.0000 0.0000", "-1.5390 2.6655 0.0000", "0.0000 0.0000 10.0772"], "supercell_matrix": [[0, 4, 0], [2, -1, -1], [-5, -2, 0]], "nearest_image_Å": 12.3, "means_over_directions_in_r²SCAN": {"optical_permittivity": 6.64, "static_permittivity": 10.0, "mean_longitudinal_optical_phonon_meV": 121}, "masses_of_one_band_and_valley_in_HSE06": {"electron": {"density_of_states": 0.35, "harmonic_mean": 0.34}, "hole": {"density_of_states": 1.6, "harmonic_mean": 0.68}}}, "notes_on_the_results": {"notes_with_values_in_HSE06_unless_they_name_another_method": ["N_C–P_Si(+1) is never the lowest charge (a negative U), by at least 0.04 eV: +2 and 0 are equal at 2.03 eV from the valence band's edge.", "In the search for starts this pair at +2 and +1 lay above its separated parts at every Fermi level, so there it isn't bound, and would last only while they can't move.", "In HSE06, HISS and r²SCAN the curves leave out one or more points at or between the minima, from where the energy or slope breaks from their trend, so barriers beyond that are less sure."]}, "run_times": ["HSE06 relaxation and search for lower electronic states in our DFT code, 3 runs (160 atoms): 25 to 29 s each on one H100.", "HSE06 in our DFT code: both charges' relaxations, the points of both curves, and the searches for lower electronic states, 2 runs (96 to 160 atoms): 73 to 187 s each on one H100.", "HSE06 relaxation of the perfect supercell, and band edges in the primitive cell, in our DFT code (160 atoms): 14 s on one H200.", "HSE06 electron–phonon couplings with the band edges in our DFT code (160 atoms): 123 s on one H100.", "DD-r²SCAN in our DFT code: both charges' relaxations, the points of both curves, and the searches for lower electronic states (160 atoms): 247 s on one H100.", "DD-r²SCAN relaxation of the perfect supercell, and band edges in the primitive cell, in our DFT code (160 atoms): 15 s on one H200.", "HISS in our DFT code: both charges' relaxations, the points of both curves, and the searches for lower electronic states (160 atoms): 230 s on one H100.", "HISS relaxation of the perfect supercell, and band edges in the primitive cell, in our DFT code (160 atoms): 38 s on one H200.", "r²SCAN in our DFT code: both charges' relaxations, the points of both curves, and the searches for lower electronic states (160 atoms): 1,366 s on 32 vCPUs (AMD EPYC 9755).", "r²SCAN relaxation of the perfect supercell, and band edges in the primitive cell, in our DFT code (160 atoms): 17 s on 32 vCPUs (AMD EPYC).", "HSE06 relaxation of the perfect supercell, and band edges in the primitive cell, in our DFT code (96 atoms): 11 s on one H100."]}